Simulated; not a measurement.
{"formula": "TlCaFeBr5", "space_group": "C2/c", "property": "magnetic ordering temperature, exchange couplings and magnons", "method": {"name": "r²SCAN+U+rVV10 (U = 2.5 eV on Fe) fit to collinear orders' energies, with a classical Monte Carlo", "program": "The DFT code and UppASD 6.0.2", "known_error": "On oxides and fluorides with a U it was mostly too low, and came within a quarter of the measured ordering temperature for 7 of 9 in our first test but only 1 of 11 in a second, where it gave 0.1 to 2 times the measured one, and it was far too high for a ferromagnetic iodide."}, "notes": ["These values belong to the calculated collinear order, which may well not be the real one, and another order would have others.", "The couplings are from the energies of collinear orders, with the relaxed crystal held. 15 runs were made, in cells of up to 32 atoms. The k-meshes have 8 to 27 points.", "The Curie–Weiss temperature is much rougher than an ordering temperature, and can have the wrong sign where couplings compete.", "A coupling's neighbours are the number of such pairs that an atom of its first site has, on average.", "With the same couplings, quantum spins S would have mean-field and Curie–Weiss temperatures (S + 1)/S times as large as these classical ones.", "With a U the couplings and magnons may still be too strong. Classical spins order too low, which can hide that in the temperature.", "The values leave out spin–orbit coupling.", "The remaining notes are on the crystal's structure and ground state.", "In our tests on five chlorides and bromides, the gap in r²SCAN with a U was up to 1.5 eV too narrow.", "r²SCAN+U+rVV10 can choose the wrong magnetic order, or give one to a crystal that really has none."], "caution": "Some of these results are doubtful; see the notes after them.", "structure": {"cell": {"a": 9.196, "b": 12.378, "c": 10.071, "beta": 112.12}, "sites": [["Tl", "4e", 0, 0.3505, 0.25], ["Ca", "4a", 0, 0, 0], ["Fe", "4e", 0, 0.6798, 0.25], ["Br", "4e", 0, 0.0933, 0.25], ["Br", "8f", 0.1259, 0.2101, 0.6198], ["Br", "8f", 0.178, 0.4304, 0.9513]], "relaxed_in": "r²SCAN+U+rVV10 (U = 2.5 eV on Fe)", "starting_structure": "a calculated one from the Alexandria database"}, "values": {"neel_temperature_K": null, "mean_field_temperature_K": null, "curie_weiss_temperature_K": -2.0, "model_keeps_the_order": null, "magnon_bandwidth_meV": null, "mean_spins_with_what_they_induce_μB": {"Fe": 4.0}, "chief_couplings": [{"pair": "Fe–Fe", "distance_Å": 7.71, "neighbours": 4, "spins": "half opposed", "J_meV": -0.06}, {"pair": "Fe–Fe", "distance_Å": 8.18, "neighbours": 2, "spins": "opposed", "J_meV": -0.04}, {"pair": "Fe–Fe", "distance_Å": 9.2, "neighbours": 2, "spins": "opposed", "J_meV": -0.06}, {"pair": "Fe–Fe", "distance_Å": 9.39, "neighbours": 2, "spins": "half opposed", "J_meV": -0.03}]}, "ground_state": {"method": "r²SCAN+U+rVV10", "program": "dft", "energy_above_hull_meV_per_atom": 63, "magnetic_order": "antiferromagnetic", "kind_of_order_is_decided_in_this_method": false}, "notes_on_the_results": {"notes": ["They are fitted to E = −Σ J e·e over pairs of unit vectors, so a positive J favours parallel spins. There are 6 couplings, out to 9.4 Å, which take in those of longer bonds. Of the couplings, 2 are too small to tell from none, and taken as none. The fit misses the energies by 0.02 meV per spin, where those energies span 0.37 meV per spin.", "All of one atom's couplings add up to: Fe +0.21 meV. In such a sum each counts as positive where it favours this order. In the model, parallel spins lie 0.37 meV per spin above this order, with the structure held.", "Cooled in UppASD, the model ends in a spiral or canted state, 0.03 meV per spin below this order. That gain is 20.9% of the cooled state's energy. In that state the Fe–Fe pairs at 7.71 Å that are parallel in this order have a mean cosine of −0.38, and the Fe–Fe pairs at 7.71 Å that are opposed in this order have a mean cosine of −0.30. The gain is under twice what the fit misses its own energies by, so it doesn't show which state is really lower.", "In a classical Monte Carlo (UppASD) the cooled state orders at 0.57 K, against 1.0 K in mean field. Since that state isn't the collinear order that was calculated, neither of its temperatures is given as a value. The order's stiffness depends on distant couplings, which stand in for all longer ones, so the Monte Carlo's figure is rough.", "The remaining notes are on the crystal's structure and ground state.", "The magnetic order is undecided, since the lowest states are too close to rank with confidence.", "The gap depends on the order: in r²SCAN+U+rVV10 and on the same k-points, another state, with a net moment of 4.0 μB per formula unit, has a gap that is 0.07 eV narrower."]}, "run_times": {"this_property": ["r²SCAN+U+rVV10 single point, 15 runs (spin-polarised): from 15 s (32 atoms, 8 k-points) to 49 s (32 atoms, 12 k-points) on 16 vCPUs (Intel Xeon), summing to 5.8 min.", "UppASD, classical Heisenberg Monte Carlo temperature scan with the model's ground state (4 spins and 20 couplings per cell, supercells of some thousands of spins): 50 s on 16 vCPUs (AMD EPYC).", "Together these used 1.8 vCPU-hours."]}}